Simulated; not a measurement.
{"material": "amorphous B₁O₁.₂₉N₀.₁₄ on 4H-SiC", "family": "amorphous insulators on GaN and silicon carbide", "design": {"channel": "4H-SiC", "host": "B", "guest": null, "share": 0.3, "nitrogen": 0.1}, "what": "one periodic stack of amorphous B₁O₁.₂₉N₀.₁₄ and 4H-SiC(0001), with two interfaces", "formula": "B52C120H24N8O78Si120", "method": "Quenched from the melt with the learned potential PET-MAD, and partly relaxed in r²SCAN with the channel's inner planes held. The barriers use this stack's line-up, HSE06 edges for the channel, and dielectric-dependent PBE0 edges for the vibrating glass. The channel is two mirrored halves, whose backs are capped with hydrogen and face each other across a gap.", "check_against_measurements": {"summary": "Barriers for holes were compared with 18 photoemission values from three groups, mostly of simple oxides on GaN. A change of insulator within one group's values was 0.63 eV off, against 1.03 eV for predicting no change, but among the metal oxides alone it was hardly better than predicting no change. Barriers for electrons failed the same check (1.6 eV off, no better than no change), and oxynitrides, the interface's own dipole and the other properties are unchecked.", "properties": {"barrier for holes": {"bar": "missed, with an error in a change of 0.63 eV, where 0.5 was allowed and predicting no change gives 1.03", "least_change_taken_as_resolved": "0.65 eV"}}, "failed": {"barrier for electrons": "an error in a change of 1.63 eV, against a bar of 0.50 and 1.60 for predicting no change"}}, "known_limit": "Against 12 measured cases on GaN and SiC, ten of this method's conduction edges were within about 0.8 eV, as often high as low. MgO's was about 3 eV too low, and that of an oxide of Al and Ti 1.5 eV too high. So a change in the barrier for electrons between insulators was no better than predicting none.", "caveats": ["By our own rule, a cell is partly crystallised if its cations' strongest Bragg peak is over half a perfect crystal's. Glassy ones have 0.15 to 0.4 of it, and some lie between.", "The hybrid's gaps of these glasses can miss those of real films by about 2 eV either way. Silica's is 9.9 eV against a measured 8.9 (Afanas'ev and Stesmans, 2000), and MgO's barriers on GaN are 2.3 eV for holes and 0.1 for electrons, against a measured 1.2 and 2.8 (Supardan and colleagues, 2019)."], "quench_ps": 13.8, "partly_crystallised": false, "strongest_bragg_peak_of_the_cations": 0.132, "barriers_ev": {"electrons": 2.86, "holes": 3.325}, "r2scan_gap_at_one_k_point_ev": 2.473, "largest_force_left_ev_angstrom": 0.107, "structure_from_learned_potential": {"lattice_angstrom": [[9.228, 5.328, 0.0], [-9.228, 5.328, 0.0], [0.0, 0.0, 48.072]], "sites_fractional": [["Si", 0.0028, 0.4963, 0.571], ["Si", 0.162, 0.8312, 0.5695], ["Si", 0.9987, 0.0008, 0.5686], ["Si", 0.1641, 0.3369, 0.5707], ["Si", 0.3334, 0.6665, 0.5688], ["Si", 0.3325, 0.1702, 0.5711], ["Si", 0.5044, 0.5058, 0.5692], ["Si", 0.6683, 0.8312, 0.5711], ["Si", 0.4982, 0.9965, 0.5706], ["Si", 0.6656, 0.3336, 0.5696], ["Si", 0.8407, 0.67, 0.5703], ["Si", 0.8307, 0.168, 0.5691], ["C", 0.1661, 0.6664, 0.5569], ["C", 0.332, 0.0006, 0.5585], ["C", 0.1667, 0.1696, 0.5577], ["C", 0.3341, 0.5001, 0.5567], ["C", 0.502, 0.8332, 0.557], ["C", 0.4994, 0.3353, 0.5574], ["C", 0.6727, 0.6692, 0.5569], ["C", 0.8304, 0.9999, 0.5573], ["C", 0.6625, 0.1653, 0.5569], ["C", 0.8357, 0.5001, 0.558], ["C", 0.0005, 0.8355, 0.5557], ["C", 0.9981, 0.3316, 0.5561], ["Si", 0.1662, 0.6663, 0.5177], ["Si", 0.3331, 0.0002, 0.5183], ["Si", 0.1669, 0.1676, 0.518], ["Si", 0.3332, 0.4997, 0.5177], ["Si", 0.5006, 0.8335, 0.5178], ["Si", 0.4996, 0.3336, 0.5179], ["Si", 0.6681, 0.6675, 0.5177], ["Si", 0.8322, 0.9996, 0.5178], ["Si", 0.6657, 0.1663, 0.5177], ["Si", 0.834, 0.5001, 0.5182], ["Si", 0.9998, 0.8334, 0.5172], ["Si", 0.9997, 0.3331, 0.5175], ["C", 0.1667, 0.5, 0.5047], ["C", 0.3333, 0.8333, 0.5047], ["C", 0.1667, 1.0, 0.5047], ["C", 0.3333, 0.3333, 0.5047], ["C", 0.5, 0.6667, 0.5047], ["C", 0.5, 0.1667, 0.5047], ["C", 0.6667, 0.5, 0.5047], ["C", 0.8333, 0.8333, 0.5047], ["C", 0.6667, 1.0, 0.5047], ["C", 0.8333, 0.3333, 0.5047], ["C", 0.0, 0.6667, 0.5047], ["C", 0.0, 0.1667, 0.5047], ["Si", 0.1667, 0.5, 0.4653], ["Si", 0.3333, 0.8333, 0.4653], ["Si", 0.1667, 1.0, 0.4653], ["Si", 0.3333, 0.3333, 0.4653], ["Si", 0.5, 0.6667, 0.4653], ["Si", 0.5, 0.1667, 0.4653], ["Si", 0.6667, 0.5, 0.4653], ["Si", 0.8333, 0.8333, 0.4653], ["Si", 0.6667, 1.0, 0.4653], ["Si", 0.8333, 0.3333, 0.4653], ["Si", 0.0, 0.6667, 0.4653], ["Si", 0.0, 0.1667, 0.4653], ["C", 0.1667, 0.6667, 0.4522], ["C", 0.3333, 0.0, 0.4522], ["C", 0.1667, 0.1667, 0.4522], ["C", 0.3333, 0.5, 0.4522], ["C", 0.5, 0.8333, 0.4522], ["C", 0.5, 0.3333, 0.4522], ["C", 0.6667, 0.6667, 0.4522], ["C", 0.8333, 0.0, 0.4522], ["C", 0.6667, 0.1667, 0.4522], ["C", 0.8333, 0.5, 0.4522], ["C", 0.0, 0.8333, 0.4522], ["C", 0.0, 0.3333, 0.4522], ["Si", 0.1667, 0.6667, 0.4129], ["Si", 0.3333, 0.0, 0.4129], ["Si", 0.1667, 0.1667, 0.4129], ["Si", 0.3333, 0.5, 0.4129], ["Si", 0.5, 0.8333, 0.4129], ["Si", 0.5, 0.3333, 0.4129], ["Si", 0.6667, 0.6667, 0.4129], ["Si", 0.8333, 0.0, 0.4129], ["Si", 0.6667, 0.1667, 0.4129], ["Si", 0.8333, 0.5, 0.4129], ["Si", 0.0, 0.8333, 0.4129], ["Si", 0.0, 0.3333, 0.4129], ["C", 1.0, 0.5, 0.4], ["C", 0.1667, 0.8333, 0.4], ["C", 0.0, 0.0, 0.4], ["C", 0.1667, 0.3333, 0.4], ["C", 0.3333, 0.6667, 0.4], ["C", 0.3333, 0.1667, 0.4], ["C", 0.5, 0.5, 0.4], ["C", 0.6667, 0.8333, 0.4], ["C", 0.5, 1.0, 0.4], ["C", 0.6667, 0.3333, 0.4], ["C", 0.8333, 0.6667, 0.4], ["C", 0.8333, 0.1667, 0.4], ["Si", 1.0, 0.5, 0.3606], ["Si", 0.1667, 0.8333, 0.3606], ["Si", 0.0, 0.0, 0.3606], ["Si", 0.1667, 0.3333, 0.3606], ["Si", 0.3333, 0.6667, 0.3606], ["Si", 0.3333, 0.1667, 0.3606], ["Si", 0.5, 0.5, 0.3606], ["Si", 0.6667, 0.8333, 0.3606], ["Si", 0.5, 1.0, 0.3606], ["Si", 0.6667, 0.3333, 0.3606], ["Si", 0.8333, 0.6667, 0.3606], ["Si", 0.8333, 0.1667, 0.3606], ["C", 0.1667, 0.6667, 0.3474], ["C", 0.3333, 0.0, 0.3474], ["C", 0.1667, 0.1667, 0.3474], ["C", 0.3333, 0.5, 0.3474], ["C", 0.5, 0.8333, 0.3474], ["C", 0.5, 0.3333, 0.3474], ["C", 0.6667, 0.6667, 0.3474], ["C", 0.8333, 0.0, 0.3474], ["C", 0.6667, 0.1667, 0.3474], ["C", 0.8333, 0.5, 0.3474], ["C", 0.0, 0.8333, 0.3474], ["C", 0.0, 0.3333, 0.3474], ["H", 0.1667, 0.6667, 0.3252], ["H", 0.3333, 0.0, 0.3252], ["H", 0.1667, 0.1667, 0.3252], ["H", 0.3333, 0.5, 0.3252], ["H", 0.5, 0.8333, 0.3252], ["H", 0.5, 0.3333, 0.3252], ["H", 0.6667, 0.6667, 0.3252], ["H", 0.8333, 0.0, 0.3252], ["H", 0.6667, 0.1667, 0.3252], ["H", 0.8333, 0.5, 0.3252], ["H", 0.0, 0.8333, 0.3252], ["H", 0.0, 0.3333, 0.3252], ["Si", 0.9964, 0.5027, 0.0012], ["Si", 0.17, 0.8359, 0.0023], ["Si", 0.0041, 0.9996, 0.9987], ["Si", 0.1721, 0.3417, 0.0002], ["Si", 0.3285, 0.6747, 0.9991], ["Si", 0.3457, 0.1754, 0.9988], ["Si", 0.4941, 0.5034, 1.0], ["Si", 0.6701, 0.8353, 0.9983], ["Si", 0.507, 0.007, 0.0008], ["Si", 0.6638, 0.335, 0.0036], ["Si", 0.8356, 0.6637, 0.0002], ["Si", 0.8304, 0.1688, 0.0007], ["C", 0.1643, 0.6672, 0.0144], ["C", 0.3385, 0.006, 0.0128], ["C", 0.172, 0.1701, 0.0108], ["C", 0.3334, 0.5094, 0.0135], ["C", 0.5021, 0.8358, 0.0119], ["C", 0.4992, 0.3402, 0.0144], ["C", 0.6677, 0.6678, 0.0113], ["C", 0.8366, 0.002, 0.0119], ["C", 0.6679, 0.1701, 0.0152], ["C", 0.8319, 0.4998, 0.015], ["C", 0.0005, 0.8337, 0.0131], ["C", 0.0008, 0.3352, 0.0119], ["Si", 0.1664, 0.6663, 0.053], ["Si", 0.3347, 0.0018, 0.0524], ["Si", 0.1678, 0.167, 0.0515], ["Si", 0.3335, 0.5023, 0.0525], ["Si", 0.5004, 0.8333, 0.0519], ["Si", 0.4991, 0.3345, 0.053], ["Si", 0.6666, 0.6668, 0.0518], ["Si", 0.8338, 0.9999, 0.0518], ["Si", 0.6668, 0.1668, 0.0535], ["Si", 0.8333, 0.5003, 0.0534], ["Si", 0.9996, 0.8332, 0.0524], ["Si", 0.0002, 0.3336, 0.0521], ["C", 0.1667, 0.5, 0.0654], ["C", 0.3333, 0.8333, 0.0654], ["C", 0.1667, 1.0, 0.0654], ["C", 0.3333, 0.3333, 0.0654], ["C", 0.5, 0.6667, 0.0654], ["C", 0.5, 0.1667, 0.0654], ["C", 0.6667, 0.5, 0.0654], ["C", 0.8333, 0.8333, 0.0654], ["C", 0.6667, 1.0, 0.0654], ["C", 0.8333, 0.3333, 0.0654], ["C", 0.0, 0.6667, 0.0654], ["C", 0.0, 0.1667, 0.0654], ["Si", 0.1667, 0.5, 0.1048], ["Si", 0.3333, 0.8333, 0.1048], ["Si", 0.1667, 1.0, 0.1048], ["Si", 0.3333, 0.3333, 0.1048], ["Si", 0.5, 0.6667, 0.1048], ["Si", 0.5, 0.1667, 0.1048], ["Si", 0.6667, 0.5, 0.1048], ["Si", 0.8333, 0.8333, 0.1048], ["Si", 0.6667, 1.0, 0.1048], ["Si", 0.8333, 0.3333, 0.1048], ["Si", 0.0, 0.6667, 0.1048], ["Si", 0.0, 0.1667, 0.1048], ["C", 0.1667, 0.6667, 0.1179], ["C", 0.3333, 0.0, 0.1179], ["C", 0.1667, 0.1667, 0.1179], ["C", 0.3333, 0.5, 0.1179], ["C", 0.5, 0.8333, 0.1179], ["C", 0.5, 0.3333, 0.1179], ["C", 0.6667, 0.6667, 0.1179], ["C", 0.8333, 0.0, 0.1179], ["C", 0.6667, 0.1667, 0.1179], ["C", 0.8333, 0.5, 0.1179], ["C", 0.0, 0.8333, 0.1179], ["C", 0.0, 0.3333, 0.1179], ["Si", 0.1667, 0.6667, 0.1571], ["Si", 0.3333, 0.0, 0.1571], ["Si", 0.1667, 0.1667, 0.1571], ["Si", 0.3333, 0.5, 0.1571], ["Si", 0.5, 0.8333, 0.1571], ["Si", 0.5, 0.3333, 0.1571], ["Si", 0.6667, 0.6667, 0.1571], ["Si", 0.8333, 0.0, 0.1571], ["Si", 0.6667, 0.1667, 0.1571], ["Si", 0.8333, 0.5, 0.1571], ["Si", 0.0, 0.8333, 0.1571], ["Si", 0.0, 0.3333, 0.1571], ["C", 1.0, 0.5, 0.1701], ["C", 0.1667, 0.8333, 0.1701], ["C", 0.0, 0.0, 0.1701], ["C", 0.1667, 0.3333, 0.1701], ["C", 0.3333, 0.6667, 0.1701], ["C", 0.3333, 0.1667, 0.1701], ["C", 0.5, 0.5, 0.1701], ["C", 0.6667, 0.8333, 0.1701], ["C", 0.5, 1.0, 0.1701], ["C", 0.6667, 0.3333, 0.1701], ["C", 0.8333, 0.6667, 0.1701], ["C", 0.8333, 0.1667, 0.1701], ["Si", 1.0, 0.5, 0.2095], ["Si", 0.1667, 0.8333, 0.2095], ["Si", 0.0, 0.0, 0.2095], ["Si", 0.1667, 0.3333, 0.2095], ["Si", 0.3333, 0.6667, 0.2095], ["Si", 0.3333, 0.1667, 0.2095], ["Si", 0.5, 0.5, 0.2095], ["Si", 0.6667, 0.8333, 0.2095], ["Si", 0.5, 1.0, 0.2095], ["Si", 0.6667, 0.3333, 0.2095], ["Si", 0.8333, 0.6667, 0.2095], ["Si", 0.8333, 0.1667, 0.2095], ["C", 0.1667, 0.6667, 0.2226], ["C", 0.3333, 0.0, 0.2226], ["C", 0.1667, 0.1667, 0.2226], ["C", 0.3333, 0.5, 0.2226], ["C", 0.5, 0.8333, 0.2226], ["C", 0.5, 0.3333, 0.2226], ["C", 0.6667, 0.6667, 0.2226], ["C", 0.8333, 0.0, 0.2226], ["C", 0.6667, 0.1667, 0.2226], ["C", 0.8333, 0.5, 0.2226], ["C", 0.0, 0.8333, 0.2226], ["C", 0.0, 0.3333, 0.2226], ["H", 0.1667, 0.6667, 0.2449], ["H", 0.3333, 0.0, 0.2449], ["H", 0.1667, 0.1667, 0.2449], ["H", 0.3333, 0.5, 0.2449], ["H", 0.5, 0.8333, 0.2449], ["H", 0.5, 0.3333, 0.2449], ["H", 0.6667, 0.6667, 0.2449], ["H", 0.8333, 0.0, 0.2449], ["H", 0.6667, 0.1667, 0.2449], ["H", 0.8333, 0.5, 0.2449], ["H", 0.0, 0.8333, 0.2449], ["H", 0.0, 0.3333, 0.2449], ["B", 0.3276, 0.4196, 0.9523], ["B", 0.444, 0.3999, 0.6686], ["O", 0.614, 0.6968, 0.754], ["B", 0.9742, 0.0281, 0.6281], ["N", 0.1965, 0.5275, 0.6417], ["O", 0.346, 0.8691, 0.6433], ["B", 0.8565, 0.0748, 0.7048], ["B", 0.1569, 0.561, 0.6673], ["O", 0.9877, 0.8548, 0.7369], ["O", 0.5571, 0.3369, 0.9261], ["O", 0.6373, 0.9132, 0.8729], ["O", 0.7748, 0.6696, 0.7847], ["O", 0.1849, 0.6943, 0.6763], ["B", 0.4754, 0.5847, 0.7576], ["B", 0.6929, 0.4441, 0.9169], ["O", 0.9755, 0.5089, 0.9674], ["B", 0.5513, 0.6603, 0.6166], ["B", 0.2297, 0.7544, 0.9528], ["O", 0.5354, 0.0238, 0.9669], ["O", 0.9804, 0.6913, 0.8998], ["O", 0.8528, 0.7943, 0.8781], ["B", 0.6356, 0.4962, 0.8681], ["B", 0.4746, 0.4348, 0.7186], ["O", 0.4619, 0.6378, 0.6395], ["O", 0.1862, 0.8326, 0.9689], ["O", 0.7406, 0.9986, 0.6895], ["O", 0.5764, 0.3918, 0.7214], ["O", 0.019, 0.954, 0.8055], ["O", 0.7986, 0.1567, 0.9672], ["O", 0.7761, 0.5144, 0.6905], ["O", 0.495, 0.2025, 0.6401], ["N", 0.5771, 0.4591, 0.8445], ["B", 0.6951, 0.4033, 0.7087], ["O", 0.1347, 0.8181, 0.6033], ["B", 0.7365, 0.528, 0.7792], ["O", 0.2944, 0.6976, 0.8112], ["B", 0.0057, 0.7653, 0.6171], ["O", 0.924, 0.2359, 0.7072], ["O", 0.1862, 0.7419, 0.9257], ["O", 0.155, 0.3535, 0.604], ["B", 0.2716, 0.832, 0.6676], ["O", 0.1239, 0.2547, 0.6811], ["B", 0.8541, 0.6786, 0.8902], ["O", 0.4196, 0.4637, 0.7418], ["B", 0.1815, 0.2185, 0.6586], ["O", 0.9895, 0.9903, 0.6021], ["O", 0.973, 0.3033, 0.6393], ["B", 0.6675, 0.063, 0.9548], ["B", 0.8757, 0.3313, 0.7205], ["O", 0.2301, 0.9488, 0.7523], ["O", 0.3295, 0.1849, 0.605], ["O", 0.3053, 0.6923, 0.9649], ["N", 0.6549, 0.8063, 0.6073], ["O", 0.1992, 0.3687, 0.9668], ["B", 0.8949, 0.9617, 0.7985], ["O", 0.5412, 0.0298, 0.6881], ["O", 0.6587, 0.3318, 0.6033], ["B", 0.7288, 0.7545, 0.7722], ["B", 0.5515, 0.9177, 0.8568], ["B", 0.2131, 0.6995, 0.7382], ["O", 0.7819, 0.6989, 0.6624], ["O", 0.4323, 0.1699, 0.7669], ["B", 0.7072, 0.8912, 0.9375], ["O", 0.8164, 0.1644, 0.6028], ["O", 0.6777, 0.8334, 0.9644], ["B", 0.8747, 0.5363, 0.955], ["B", 0.4165, 0.8304, 0.8166], ["O", 0.4139, 0.4368, 0.6941], ["B", 0.6268, 0.9921, 0.6741], ["B", 0.0119, 0.0323, 0.8282], ["B", 0.2123, 0.2616, 0.9147], ["O", 0.8412, 0.6358, 0.9665], ["N", 0.612, 0.4109, 0.7917], ["O", 0.8268, 0.5058, 0.7616], ["B", 0.3941, 0.6966, 0.7917], ["N", 0.7168, 0.536, 0.8924], ["B", 0.085, 0.4152, 0.6216], ["O", 0.6482, 0.3293, 0.9698], ["B", 0.0525, 0.3211, 0.6887], ["B", 0.0843, 0.0111, 0.9407], ["B", 0.9542, 0.5443, 0.7493], ["B", 0.0637, 0.1187, 0.8762], ["B", 0.3314, 0.6122, 0.6284], ["O", 0.9362, 0.0418, 0.8906], ["N", 0.3329, 0.286, 0.6524], ["O", 0.5094, 0.8402, 0.7955], ["O", 0.0139, 0.4809, 0.6044], ["B", 0.418, 0.018, 0.6987], ["O", 0.4954, 0.986, 0.6045], ["O", 0.0769, 0.456, 0.6871], ["O", 0.0947, 0.1007, 0.6435], ["N", 0.0817, 0.6886, 0.7463], ["B", 0.6261, 0.2562, 0.6275], ["O", 0.3911, 0.2001, 0.9647], ["O", 0.0957, 0.9127, 0.9242], ["B", 0.3612, 0.0698, 0.7469], ["O", 0.4513, 0.9145, 0.8402], ["O", 0.9814, 0.88, 0.688], ["B", 0.0988, 0.8356, 0.7453], ["O", 0.5207, 0.5343, 0.603], ["O", 0.8724, 0.685, 0.6045], ["O", 0.672, 0.995, 0.9312], ["O", 0.2862, 0.9352, 0.6868], ["O", 0.5837, 0.465, 0.6596], ["O", 0.743, 0.3075, 0.7145], ["O", 0.4617, 0.4895, 0.9659], ["O", 0.8159, 0.4716, 0.9306], ["B", 0.8447, 0.8969, 0.8944], ["O", 0.0925, 0.0775, 0.8512], ["B", 0.5392, 0.3878, 0.8193], ["B", 0.7031, 0.913, 0.6302], ["O", 0.3382, 0.6679, 0.6024], ["O", 0.8424, 0.9808, 0.6401], ["B", 0.3841, 0.2232, 0.631], ["O", 0.9702, 0.4313, 0.7382], ["N", 0.6028, 0.9412, 0.6458], ["O", 0.0062, 0.9738, 0.9652], ["O", 0.3186, 0.3942, 0.9245], ["O", 0.7303, 0.2423, 0.6413], ["O", 0.7969, 0.8985, 0.7781], ["B", 0.4776, 0.931, 0.6308], ["B", 0.9626, 0.9157, 0.7141], ["B", 0.928, 0.7935, 0.6653], ["O", 0.4313, 0.0933, 0.7223], ["O", 0.8924, 0.0467, 0.8205], ["B", 0.8417, 0.2405, 0.6273], ["O", 0.4178, 0.2517, 0.8133], ["O", 0.3343, 0.7226, 0.7326], ["O", 0.3859, 0.5835, 0.7785], ["B", 0.4829, 0.2668, 0.7874], ["O", 0.0207, 0.8018, 0.645], ["O", 0.1484, 0.1515, 0.9335], ["B", 0.5287, 0.2869, 0.9532], ["B", 0.7131, 0.5604, 0.671], ["B", 0.0896, 0.786, 0.9168], ["O", 0.9279, 0.0219, 0.7191], ["O", 0.1749, 0.2426, 0.8875], ["O", 0.7687, 0.8435, 0.919]]}, "structure_after_r2scan": {"lattice_angstrom": [[9.228, 5.328, 0.0], [-9.228, 5.328, 0.0], [0.0, 0.0, 48.072]], "sites_fractional": [["Si", 0.002, 0.4944, 0.5708], ["Si", 0.1616, 0.8294, 0.5695], ["Si", 0.9989, 0.9994, 0.5684], ["Si", 0.1639, 0.3356, 0.5705], ["Si", 0.3326, 0.6653, 0.5688], ["Si", 0.3324, 0.1692, 0.5712], ["Si", 0.5036, 0.5041, 0.5691], ["Si", 0.6676, 0.8295, 0.5708], ["Si", 0.498, 0.9951, 0.571], ["Si", 0.6655, 0.3327, 0.5696], ["Si", 0.8401, 0.6683, 0.5702], ["Si", 0.8307, 0.1664, 0.5691], ["C", 0.1656, 0.665, 0.5569], ["C", 0.332, 0.9995, 0.5588], ["C", 0.1667, 0.1684, 0.5577], ["C", 0.3337, 0.4991, 0.5567], ["C", 0.5013, 0.8323, 0.5571], ["C", 0.4993, 0.3342, 0.5574], ["C", 0.6722, 0.6676, 0.5569], ["C", 0.8308, 0.9989, 0.5573], ["C", 0.6624, 0.1641, 0.5571], ["C", 0.8352, 0.4988, 0.558], ["C", 0.0003, 0.8343, 0.5557], ["C", 0.9976, 0.3301, 0.556], ["Si", 0.1661, 0.666, 0.5178], ["Si", 0.333, 0.9999, 0.5184], ["Si", 0.1669, 0.1674, 0.5181], ["Si", 0.3331, 0.4995, 0.5177], ["Si", 0.5006, 0.8335, 0.5179], ["Si", 0.4995, 0.3334, 0.5179], ["Si", 0.6682, 0.6672, 0.5177], ["Si", 0.8322, 0.9994, 0.5178], ["Si", 0.6655, 0.166, 0.5178], ["Si", 0.834, 0.4998, 0.5182], ["Si", 0.9998, 0.8332, 0.5172], ["Si", 0.9996, 0.3328, 0.5175], ["C", 0.1667, 0.5, 0.5047], ["C", 0.3333, 0.8333, 0.5047], ["C", 0.1667, 1.0, 0.5047], ["C", 0.3333, 0.3333, 0.5047], ["C", 0.5, 0.6667, 0.5047], ["C", 0.5, 0.1667, 0.5047], ["C", 0.6667, 0.5, 0.5047], ["C", 0.8333, 0.8333, 0.5047], ["C", 0.6667, 1.0, 0.5047], ["C", 0.8333, 0.3333, 0.5047], ["C", 0.0, 0.6667, 0.5047], ["C", 0.0, 0.1667, 0.5047], ["Si", 0.1667, 0.5, 0.4653], ["Si", 0.3333, 0.8333, 0.4653], ["Si", 0.1667, 1.0, 0.4653], ["Si", 0.3333, 0.3333, 0.4653], ["Si", 0.5, 0.6667, 0.4653], ["Si", 0.5, 0.1667, 0.4653], ["Si", 0.6667, 0.5, 0.4653], ["Si", 0.8333, 0.8333, 0.4653], ["Si", 0.6667, 1.0, 0.4653], ["Si", 0.8333, 0.3333, 0.4653], ["Si", 0.0, 0.6667, 0.4653], ["Si", 0.0, 0.1667, 0.4653], ["C", 0.1667, 0.6667, 0.4522], ["C", 0.3333, 0.0, 0.4522], ["C", 0.1667, 0.1667, 0.4522], ["C", 0.3333, 0.5, 0.4522], ["C", 0.5, 0.8333, 0.4522], ["C", 0.5, 0.3333, 0.4522], ["C", 0.6667, 0.6667, 0.4522], ["C", 0.8333, 0.0, 0.4522], ["C", 0.6667, 0.1667, 0.4522], ["C", 0.8333, 0.5, 0.4522], ["C", 0.0, 0.8333, 0.4522], ["C", 0.0, 0.3333, 0.4522], ["Si", 0.1667, 0.6667, 0.4129], ["Si", 0.3333, 0.0, 0.4129], ["Si", 0.1667, 0.1667, 0.4129], ["Si", 0.3333, 0.5, 0.4129], ["Si", 0.5, 0.8333, 0.4129], ["Si", 0.5, 0.3333, 0.4129], ["Si", 0.6667, 0.6667, 0.4129], ["Si", 0.8333, 0.0, 0.4129], ["Si", 0.6667, 0.1667, 0.4129], ["Si", 0.8333, 0.5, 0.4129], ["Si", 0.0, 0.8333, 0.4129], ["Si", 0.0, 0.3333, 0.4129], ["C", 1.0, 0.5, 0.4], ["C", 0.1667, 0.8333, 0.4], ["C", 0.0, 0.0, 0.4], ["C", 0.1667, 0.3333, 0.4], ["C", 0.3333, 0.6667, 0.4], ["C", 0.3333, 0.1667, 0.4], ["C", 0.5, 0.5, 0.4], ["C", 0.6667, 0.8333, 0.4], ["C", 0.5, 1.0, 0.4], ["C", 0.6667, 0.3333, 0.4], ["C", 0.8333, 0.6667, 0.4], ["C", 0.8333, 0.1667, 0.4], ["Si", 1.0, 0.5, 0.3606], ["Si", 0.1667, 0.8333, 0.3606], ["Si", 0.0, 0.0, 0.3606], ["Si", 0.1667, 0.3333, 0.3606], ["Si", 0.3333, 0.6667, 0.3606], ["Si", 0.3333, 0.1667, 0.3606], ["Si", 0.5, 0.5, 0.3606], ["Si", 0.6667, 0.8333, 0.3606], ["Si", 0.5, 1.0, 0.3606], ["Si", 0.6667, 0.3333, 0.3606], ["Si", 0.8333, 0.6667, 0.3606], ["Si", 0.8333, 0.1667, 0.3606], ["C", 0.1667, 0.6667, 0.3474], ["C", 0.3333, 0.0, 0.3474], ["C", 0.1667, 0.1667, 0.3474], ["C", 0.3333, 0.5, 0.3474], ["C", 0.5, 0.8333, 0.3474], ["C", 0.5, 0.3333, 0.3474], ["C", 0.6667, 0.6667, 0.3474], ["C", 0.8333, 0.0, 0.3474], ["C", 0.6667, 0.1667, 0.3474], ["C", 0.8333, 0.5, 0.3474], ["C", 0.0, 0.8333, 0.3474], ["C", 0.0, 0.3333, 0.3474], ["H", 0.1667, 0.6667, 0.3252], ["H", 0.3333, 0.0, 0.3252], ["H", 0.1667, 0.1667, 0.3252], ["H", 0.3333, 0.5, 0.3252], ["H", 0.5, 0.8333, 0.3252], ["H", 0.5, 0.3333, 0.3252], ["H", 0.6667, 0.6667, 0.3252], ["H", 0.8333, 0.0, 0.3252], ["H", 0.6667, 0.1667, 0.3252], ["H", 0.8333, 0.5, 0.3252], ["H", 0.0, 0.8333, 0.3252], ["H", 0.0, 0.3333, 0.3252], ["Si", 0.996, 0.5007, 0.0011], ["Si", 0.1699, 0.8337, 0.0018], ["Si", 0.0038, 0.9984, 0.9981], ["Si", 0.1709, 0.3373, 0.9998], ["Si", 0.3277, 0.6715, 0.999], ["Si", 0.3454, 0.1726, 0.9989], ["Si", 0.4932, 0.4999, 0.9996], ["Si", 0.6686, 0.8322, 0.9985], ["Si", 0.5063, 0.0041, 0.0006], ["Si", 0.6637, 0.3328, 0.0035], ["Si", 0.8344, 0.6614, 1.0], ["Si", 0.8297, 0.1663, 0.0003], ["C", 0.1638, 0.6654, 0.0142], ["C", 0.3378, 0.0034, 0.0127], ["C", 0.1713, 0.1674, 0.0109], ["C", 0.3321, 0.5062, 0.0131], ["C", 0.5011, 0.8333, 0.0119], ["C", 0.4992, 0.3381, 0.0144], ["C", 0.6665, 0.665, 0.0113], ["C", 0.8362, 0.0, 0.0116], ["C", 0.6675, 0.1679, 0.015], ["C", 0.8315, 0.498, 0.015], ["C", 0.0004, 0.8324, 0.0125], ["C", 0.0004, 0.333, 0.0116], ["Si", 0.1661, 0.6659, 0.0528], ["Si", 0.3346, 0.0012, 0.0523], ["Si", 0.1678, 0.1664, 0.0515], ["Si", 0.3332, 0.5018, 0.0522], ["Si", 0.5, 0.8328, 0.0518], ["Si", 0.4992, 0.3343, 0.0529], ["Si", 0.6663, 0.6659, 0.0517], ["Si", 0.8339, 0.9997, 0.0517], ["Si", 0.6667, 0.1665, 0.0533], ["Si", 0.8331, 0.4999, 0.0533], ["Si", 0.9996, 0.833, 0.0521], ["Si", 0.0, 0.3331, 0.0519], ["C", 0.1667, 0.5, 0.0654], ["C", 0.3333, 0.8333, 0.0654], ["C", 0.1667, 1.0, 0.0654], ["C", 0.3333, 0.3333, 0.0654], ["C", 0.5, 0.6667, 0.0654], ["C", 0.5, 0.1667, 0.0654], ["C", 0.6667, 0.5, 0.0654], ["C", 0.8333, 0.8333, 0.0654], ["C", 0.6667, 1.0, 0.0654], ["C", 0.8333, 0.3333, 0.0654], ["C", 0.0, 0.6667, 0.0654], ["C", 0.0, 0.1667, 0.0654], ["Si", 0.1667, 0.5, 0.1048], ["Si", 0.3333, 0.8333, 0.1048], ["Si", 0.1667, 1.0, 0.1048], ["Si", 0.3333, 0.3333, 0.1048], ["Si", 0.5, 0.6667, 0.1048], ["Si", 0.5, 0.1667, 0.1048], ["Si", 0.6667, 0.5, 0.1048], ["Si", 0.8333, 0.8333, 0.1048], ["Si", 0.6667, 1.0, 0.1048], ["Si", 0.8333, 0.3333, 0.1048], ["Si", 0.0, 0.6667, 0.1048], ["Si", 0.0, 0.1667, 0.1048], ["C", 0.1667, 0.6667, 0.1179], ["C", 0.3333, 0.0, 0.1179], ["C", 0.1667, 0.1667, 0.1179], ["C", 0.3333, 0.5, 0.1179], ["C", 0.5, 0.8333, 0.1179], ["C", 0.5, 0.3333, 0.1179], ["C", 0.6667, 0.6667, 0.1179], ["C", 0.8333, 0.0, 0.1179], ["C", 0.6667, 0.1667, 0.1179], ["C", 0.8333, 0.5, 0.1179], ["C", 0.0, 0.8333, 0.1179], ["C", 0.0, 0.3333, 0.1179], ["Si", 0.1667, 0.6667, 0.1571], ["Si", 0.3333, 0.0, 0.1571], ["Si", 0.1667, 0.1667, 0.1571], ["Si", 0.3333, 0.5, 0.1571], ["Si", 0.5, 0.8333, 0.1571], ["Si", 0.5, 0.3333, 0.1571], ["Si", 0.6667, 0.6667, 0.1571], ["Si", 0.8333, 0.0, 0.1571], ["Si", 0.6667, 0.1667, 0.1571], ["Si", 0.8333, 0.5, 0.1571], ["Si", 0.0, 0.8333, 0.1571], ["Si", 0.0, 0.3333, 0.1571], ["C", 1.0, 0.5, 0.1701], ["C", 0.1667, 0.8333, 0.1701], ["C", 0.0, 0.0, 0.1701], ["C", 0.1667, 0.3333, 0.1701], ["C", 0.3333, 0.6667, 0.1701], ["C", 0.3333, 0.1667, 0.1701], ["C", 0.5, 0.5, 0.1701], ["C", 0.6667, 0.8333, 0.1701], ["C", 0.5, 1.0, 0.1701], ["C", 0.6667, 0.3333, 0.1701], ["C", 0.8333, 0.6667, 0.1701], ["C", 0.8333, 0.1667, 0.1701], ["Si", 1.0, 0.5, 0.2095], ["Si", 0.1667, 0.8333, 0.2095], ["Si", 0.0, 0.0, 0.2095], ["Si", 0.1667, 0.3333, 0.2095], ["Si", 0.3333, 0.6667, 0.2095], ["Si", 0.3333, 0.1667, 0.2095], ["Si", 0.5, 0.5, 0.2095], ["Si", 0.6667, 0.8333, 0.2095], ["Si", 0.5, 1.0, 0.2095], ["Si", 0.6667, 0.3333, 0.2095], ["Si", 0.8333, 0.6667, 0.2095], ["Si", 0.8333, 0.1667, 0.2095], ["C", 0.1667, 0.6667, 0.2226], ["C", 0.3333, 0.0, 0.2226], ["C", 0.1667, 0.1667, 0.2226], ["C", 0.3333, 0.5, 0.2226], ["C", 0.5, 0.8333, 0.2226], ["C", 0.5, 0.3333, 0.2226], ["C", 0.6667, 0.6667, 0.2226], ["C", 0.8333, 0.0, 0.2226], ["C", 0.6667, 0.1667, 0.2226], ["C", 0.8333, 0.5, 0.2226], ["C", 0.0, 0.8333, 0.2226], ["C", 0.0, 0.3333, 0.2226], ["H", 0.1667, 0.6667, 0.2449], ["H", 0.3333, 0.0, 0.2449], ["H", 0.1667, 0.1667, 0.2449], ["H", 0.3333, 0.5, 0.2449], ["H", 0.5, 0.8333, 0.2449], ["H", 0.5, 0.3333, 0.2449], ["H", 0.6667, 0.6667, 0.2449], ["H", 0.8333, 0.0, 0.2449], ["H", 0.6667, 0.1667, 0.2449], ["H", 0.8333, 0.5, 0.2449], ["H", 0.0, 0.8333, 0.2449], ["H", 0.0, 0.3333, 0.2449], ["B", 0.3252, 0.4075, 0.9519], ["B", 0.4381, 0.393, 0.6698], ["O", 0.5662, 0.6248, 0.7595], ["B", 0.9746, 0.0205, 0.628], ["N", 0.1945, 0.5267, 0.6416], ["O", 0.3488, 0.8733, 0.6446], ["B", 0.8633, 0.0644, 0.7049], ["B", 0.1622, 0.5563, 0.6681], ["O", 0.9616, 0.8187, 0.7366], ["O", 0.5566, 0.3282, 0.9258], ["O", 0.6642, 0.9171, 0.8683], ["O", 0.7537, 0.6316, 0.7869], ["O", 0.2082, 0.6918, 0.679], ["B", 0.4367, 0.4997, 0.763], ["B", 0.6921, 0.4353, 0.9165], ["O", 0.9745, 0.5065, 0.9673], ["B", 0.5489, 0.6573, 0.6165], ["B", 0.2267, 0.7465, 0.9526], ["O", 0.5351, 0.019, 0.9665], ["O", 0.9814, 0.6755, 0.8969], ["O", 0.8483, 0.7806, 0.8787], ["B", 0.6241, 0.479, 0.8683], ["B", 0.4456, 0.3819, 0.7193], ["O", 0.459, 0.635, 0.6393], ["O", 0.1886, 0.83, 0.9683], ["O", 0.7538, 0.9879, 0.6882], ["O", 0.5334, 0.3201, 0.7185], ["O", 0.9325, 0.916, 0.8158], ["O", 0.7981, 0.1519, 0.9667], ["O", 0.7512, 0.4982, 0.6963], ["O", 0.4976, 0.2054, 0.6402], ["N", 0.5551, 0.443, 0.8454], ["B", 0.6686, 0.3658, 0.7089], ["O", 0.1333, 0.8128, 0.6033], ["B", 0.7056, 0.488, 0.7809], ["O", 0.2499, 0.5908, 0.8182], ["B", 0.0049, 0.759, 0.6172], ["O", 0.9226, 0.2243, 0.7072], ["O", 0.1817, 0.7297, 0.9255], ["O", 0.1548, 0.3518, 0.6038], ["B", 0.2829, 0.8308, 0.6697], ["O", 0.1182, 0.2442, 0.6808], ["B", 0.8528, 0.6633, 0.8888], ["O", 0.3896, 0.391, 0.7441], ["B", 0.179, 0.2105, 0.6584], ["O", 0.9903, 0.9857, 0.6019], ["O", 0.9735, 0.2987, 0.6392], ["B", 0.6671, 0.0571, 0.9546], ["B", 0.8616, 0.3094, 0.7196], ["O", 0.2002, 0.9198, 0.7538], ["O", 0.3308, 0.184, 0.6051], ["O", 0.3028, 0.6852, 0.9647], ["N", 0.6526, 0.8032, 0.6071], ["O", 0.1958, 0.3539, 0.9661], ["B", 0.8381, 0.9336, 0.7979], ["O", 0.5344, 0.9724, 0.6939], ["O", 0.66, 0.3319, 0.6033], ["B", 0.6881, 0.7014, 0.7756], ["B", 0.5399, 0.8593, 0.86], ["B", 0.1802, 0.6634, 0.7564], ["O", 0.787, 0.6873, 0.6657], ["O", 0.4085, 0.1202, 0.7727], ["B", 0.6978, 0.8777, 0.9376], ["O", 0.816, 0.1597, 0.6029], ["O", 0.6728, 0.8258, 0.9647], ["B", 0.872, 0.5321, 0.9551], ["B", 0.3762, 0.7085, 0.8276], ["O", 0.4049, 0.4225, 0.696], ["B", 0.6278, 0.968, 0.6755], ["B", 0.9433, 0.0433, 0.8269], ["B", 0.2075, 0.2503, 0.9138], ["O", 0.8384, 0.6318, 0.9663], ["N", 0.5803, 0.3747, 0.7936], ["O", 0.7843, 0.4601, 0.7611], ["B", 0.3527, 0.5873, 0.7998], ["N", 0.7152, 0.5207, 0.8912], ["B", 0.0841, 0.4126, 0.6216], ["O", 0.6492, 0.3267, 0.9697], ["B", 0.0489, 0.3125, 0.6884], ["B", 0.0823, 0.997, 0.9397], ["B", 0.9197, 0.511, 0.7514], ["B", 0.0292, 0.1247, 0.877], ["B", 0.3295, 0.6115, 0.6283], ["O", 0.9276, 0.0227, 0.8943], ["N", 0.3304, 0.2828, 0.6526], ["O", 0.4783, 0.7159, 0.8088], ["O", 0.0112, 0.4763, 0.6043], ["B", 0.4189, 0.9761, 0.7049], ["O", 0.4973, 0.9845, 0.6052], ["O", 0.0739, 0.4478, 0.687], ["O", 0.0955, 0.0913, 0.6434], ["N", 0.0468, 0.657, 0.7541], ["B", 0.628, 0.257, 0.6275], ["O", 0.3924, 0.1958, 0.965], ["O", 0.0677, 0.8796, 0.9256], ["B", 0.345, 0.0195, 0.7525], ["O", 0.405, 0.7926, 0.8509], ["O", 0.989, 0.8761, 0.6886], ["B", 0.0692, 0.8028, 0.7481], ["O", 0.519, 0.5314, 0.6029], ["O", 0.8718, 0.6821, 0.6044], ["O", 0.6705, 0.9867, 0.9311], ["O", 0.2968, 0.9321, 0.6896], ["O", 0.5784, 0.4655, 0.6614], ["O", 0.7294, 0.2781, 0.7114], ["O", 0.4591, 0.4817, 0.9655], ["O", 0.8156, 0.4686, 0.9305], ["B", 0.8344, 0.877, 0.8956], ["O", 0.0155, 0.1221, 0.8489], ["B", 0.5165, 0.3571, 0.8219], ["B", 0.7031, 0.9089, 0.63], ["O", 0.3364, 0.667, 0.6023], ["O", 0.8426, 0.9737, 0.6396], ["B", 0.3847, 0.223, 0.6311], ["O", 0.947, 0.4107, 0.7381], ["N", 0.6039, 0.9362, 0.6463], ["O", 0.008, 0.9824, 0.9643], ["O", 0.3151, 0.3818, 0.924], ["O", 0.7313, 0.2411, 0.6411], ["O", 0.7468, 0.848, 0.7781], ["B", 0.4796, 0.93, 0.6317], ["B", 0.959, 0.9002, 0.7148], ["B", 0.9323, 0.7837, 0.6667], ["O", 0.4317, 0.021, 0.7317], ["O", 0.8574, 0.0663, 0.8076], ["B", 0.8419, 0.2364, 0.6273], ["O", 0.4042, 0.2122, 0.8186], ["O", 0.3002, 0.677, 0.759], ["O", 0.3439, 0.4777, 0.7848], ["B", 0.4605, 0.2229, 0.7921], ["O", 0.0202, 0.7918, 0.6454], ["O", 0.1683, 0.1307, 0.9295], ["B", 0.5289, 0.2821, 0.9533], ["B", 0.7046, 0.5509, 0.6749], ["B", 0.0806, 0.7665, 0.9161], ["O", 0.9325, 0.012, 0.7202], ["O", 0.149, 0.242, 0.8882], ["O", 0.7459, 0.8184, 0.9185]]}, "definitions": "The barrier for holes is the channel's valence edge less the insulator's, and that for electrons is the insulator's conduction edge less the channel's. By our own rule, the glass's valence edge passes over one filled level for every 20 anions, which in oxides usually puts it 0.2 to 0.7 eV under the highest, and with nitrogen can put it further. Its conduction edge passes over up to as many empty levels that are spread over fewer than ten atoms.", "run_times": ["r²SCAN and HSE06 on the channel's crystal (8 atoms): 8 s on 16 vCPUs (Intel Xeon).", "melt, quench and vibrations of the glass with PET-MAD, 6 runs (136 atoms): 3,116 to 3,662 s each on 4 vCPUs (AMD EPYC).", "r²SCAN relaxation of the glass in the DFT code, 6 runs (136 atoms): 267 to 614 s each on 16 vCPUs (AMD EPYC).", "levels of the glass in the DFT code, once with HSE06 and twice with dielectric-dependent PBE0, 6 runs (136 atoms): 263 to 459 s each on 16 vCPUs (AMD EPYC, Intel Xeon).", "melt and quench of the insulator on the channel with PET-MAD, 10 runs (306 atoms): 1,267 to 2,378 s each on 16 vCPUs (AMD EPYC).", "r²SCAN relaxation of the stack in the DFT code, 10 runs (402 atoms): 190 to 589 s each on 16 vCPUs (AMD EPYC, Intel Xeon)."]}